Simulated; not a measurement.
{"formula": "CaV2O4", "space_group": "P2_1/c", "property": "effective masses", "method": {"name": "r²SCAN+U without spin–orbit coupling or phonons, as the bare bands' conductivity masses, averaged over each edge's carriers at 300 K", "program": "The DFT code and BoltzTraP2 26.3.1"}, "notes": ["A carrier's mass is the harmonic mean over directions.", "The distance to the next band is the least at one k-point, among the states within 0.1 eV of the edge.", "The moments are held in their order, which a real crystal may have lost at 300 K. Another order, even of nearly the same energy, can halve or double a heavy mass.", "Values are capped at 50 mₑ. A heavier mass is only rough, and the interpolation's noise can make it far too light.", "These masses can depend strongly on the U, and with the same U two codes differed by a quarter in one of our tests. Real carriers in such a crystal may hop as small polarons, which are left out.", "The remaining notes are on the crystal's structure and ground state.", "In our tests on oxides, the gap in r²SCAN with a U missed measured ones by 0.5 eV on average, and was about as often too wide as too narrow.", "r²SCAN+U can choose the wrong magnetic order, or give one to a crystal that really has none.", "With a U, an order of the d orbitals can distort a crystal far more than it really does."], "caution": "Some of these results are doubtful; see the notes after them.", "structure": {"cell": {"a": 3.021, "b": 10.671, "c": 9.198, "beta": 90.84}, "sites": [["Ca", "4e", 0.2404, 0.154, 0.244], ["V", "4e", 0.2499, 0.1118, 0.5664], ["V", "4e", 0.2563, 0.6048, 0.581], ["O", "4e", 0.2225, 0.2188, 0.9782], ["O", "4e", 0.2484, 0.5725, 0.0819], ["O", "4e", 0.2583, 0.5253, 0.3835], ["O", "4e", 0.271, 0.6632, 0.7907]], "relaxed_in": "r²SCAN+U (U = 1 eV on V)", "starting_structure": "a measured one from the Crystallography Open Database"}, "values": {"electron_mass_mₑ": 9.6, "electron_masses_by_direction_mₑ": {"along b": 4.2, "along a": 17, "along c": "over 50"}, "electron_density_of_states_mass_mₑ": 13, "effective_density_of_conduction_states_at_300_K_per_cm3": 1.1e+21, "distance_to_the_next_conduction_band_of_its_spin_eV": 0.0, "hole_mass_mₑ": 9.9, "hole_masses_by_direction_mₑ": {"normal to the bc plane": 4.6, "along b": 19, "along c": 28}, "hole_density_of_states_mass_mₑ": 11, "effective_density_of_valence_states_at_300_K_per_cm3": 8.8e+20, "distance_to_the_next_valence_band_of_its_spin_eV": 0.0}, "ground_state": {"method": "r²SCAN+U", "program": "dft", "energy_above_hull_meV_per_atom": 0, "magnetic_order": "antiferromagnetic"}, "notes_on_the_results": {"notes": ["Electrons: 4.20 mₑ along b, 16.6 along a and 78 along c, with a harmonic mean of 9.63. Their density-of-states mass, with all bands and valleys, is 12.6 mₑ. At the edge's own wavevector, the next band of its spin lies 0.01 eV higher. Among the states within 0.1 eV of the edge, that vertical distance falls to zero.", "The gap of these bands, 1.28 eV, is well under HSE06's, 2.71, but HSE06 can overstate the gaps of such compounds, so either may be the nearer.", "The magnetic cell is twice as large as the crystal's primitive cell. That folds the bands, so the next band can be the same one, brought from another wavevector.", "The remaining notes are on the crystal's structure and ground state.", "The crystal's relaxation began in space group Pnma with 28 atoms in the primitive cell, and didn't keep that symmetry.", "Only estimates put some other structures of this formula higher, so one may still be lower. They rest partly on stored DFT results in the DFT code's r²SCAN+U, and partly on structures that a learned potential relaxed, and DFT didn't."], "on_the_method": {"known_error": "We have no test on magnets or on bands as narrow as its electrons' and holes', whose masses depend strongly on the functional and the U, and whose real carriers often hop as small polarons."}}, "run_times": {"this_property": ["r²SCAN+U single point with band energies, 8 runs (56 atoms, 72 k-points, spin-polarised): from 1.8 min (bands at 2 k-points) to 17 min (bands at 260 k-points) on 16 vCPUs (AMD EPYC), summing to 49 min.", "BoltzTraP2, band interpolation and Boltzmann transport (56 atoms, 38 bands, 478 irreducible k-points): 10 s on 4 vCPUs (AMD EPYC).", "Together these used 13 vCPU-hours."]}}